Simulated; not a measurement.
{"formula": "CsUTeO6", "space_group": "Imma", "property": "refractive index and optical absorption", "method": {"name": "r²SCAN by independent particles, moved to HSE06's gap, without excitons, local fields, phonons or spin–orbit coupling", "program": "dft", "known_error": "We have no test on magnets, and in our tests on 54 other crystals with direct gaps over 1.2 eV, it missed the refractive index measured below the gap by 3% on average."}, "notes": ["Spin–orbit coupling, which is left out, splits a partly filled f shell, and may change the gap and this spectrum markedly.", "The onsets share the error of HSE06's gap. We have no test on such magnets, and in our tests on four magnetic dioxides of actinides HSE06 missed the measured gap by 0.3 eV on average.", "Coordinates of k are in the reciprocal axes of the conventional cell.", "The remaining notes are on the crystal's structure and ground state.", "A partly filled 5f shell has several states in r²SCAN, and a calculation can end in one that is up to 0.1 eV per atom above the lowest, with another gap and another ranking of the magnetic orders.", "The ground state's moments on uranium are the spins alone, without the orbital moments that spin–orbit coupling brings. The real moments on uranium, and their order, may be quite different, or they may vanish.", "r²SCAN puts the filled 5f levels of uranium too high and the empty ones too low, so the real gap may be much wider than r²SCAN's, as it was by 1.5 to 2 eV in our tests of three dioxides.", "With spin–orbit coupling a gap in r²SCAN is usually too narrow, so it needn't be nearer the real one than the gap without.", "r²SCAN can choose the wrong magnetic order, or give one to a crystal that really has none."], "caution": "Some of these results are doubtful; see the notes after them.", "values": {"refractive_index_at_long_wavelengths": 1.84, "electronic_permittivity": 3.37, "refractive_index_at_589_nm": 1.87, "refractive_index_at_589_nm_by_polarisation": {"along a": 1.85, "along b": 1.89, "along c": 1.86}, "birefringence_at_long_wavelengths": 0.039, "birefringence_at_589_nm": 0.041, "abbe_number": 40, "onset_of_direct_absorption_at_1_per_μm_eV": 4.6, "onset_above_band_gap_eV": 1.74, "onset_of_direct_absorption_at_10_per_μm_eV": 5.77, "direct_absorption_at_589_nm_per_μm": 0, "efficiency_of_an_ideal_solar_cell_0.5_μm_thick_by_direct_absorption_percent": 0.1}, "structure": {"cell": {"a": 7.366, "b": 7.84, "c": 10.871}, "sites": [["Cs", "4e", 0, 0.25, 0.6167], ["U", "4a", 0, 0, 0], ["Te", "4c", 0.25, 0.25, 0.25], ["O", "4e", 0, 0.25, 0.3098], ["O", "4e", 0, 0.25, 0.9282], ["O", "16j", 0.2035, 0.0764, 0.1309]], "relaxed_in": "r²SCAN", "starting_structure": "a calculated one from the Alexandria database"}, "ground_state": {"method": "r²SCAN", "program": "dft", "energy_above_hull_meV_per_atom": 0, "magnetic_order": "antiferromagnetic"}, "notes_on_the_results": {"notes": ["Every transition is moved up by 2.01 eV, which makes the least direct gap 2.86 eV, as in HSE06. That is also its band gap.", "The transition across r²SCAN's least direct gap, at the zone-boundary point k = (0, 0, 1), is forbidden or nearly so: its Kane energy 2|p|²/m is under 0.01 eV. No transition at that point up to 3.0 eV higher has a mean Kane energy of 1 eV.", "Direct absorption that is under 1 per μm, but can still matter in a thick piece, begins at the least direct gap of 2.86 eV.", "Some polarisation reaches 1 per μm at 4.58 eV, but from 4.68 to 5.01 eV none does, and only at 5.16 eV do they all. By axis, it is first reached at 5.02 eV along a, 4.58 eV along b and 5.16 eV along c. In between, the strongest absorption falls back to 0.36 per μm, at 4.72 eV.", "Up to 10 eV, the mean ε₂, smoothed by 0.1 eV, has peaks of 2.9 at 6.8 eV and 3.1 at 8.5 eV.", "Sunlight (AM1.5G) offers 2.7 mA/cm² above the band gap of 2.86 eV, of which a film 500 nm thick on a mirror, with no reflection at its front, absorbs 0.0. With only the radiative loss of a perfect absorber with that gap, a film's efficiency would be 0.1%. That is as uncertain as the absorption near the edge.", "The shift exceeds the gap that it corrects, so the strength of the absorption near the edge is uncertain. Where that absorption is strong, the index is uncertain too, even at long wavelengths. In a magnet one shift for all transitions is crude, and those within an ion's own shell, which colour many such crystals, are missing. With uranium, spin–orbit coupling could lower the edge by anything from almost nothing to about 1.2 eV, and no value from this spectrum is corrected for that. If p, d or f levels of uranium and Te form a band edge, spin–orbit coupling mixes them, which can brighten a weak or forbidden transition, though not one that parity forbids, and can shrink the spread between polarisations. r²SCAN misplaces the f levels of uranium, so the transitions from or to them are unreliable.", "A weaker band lies below the main absorption, and the onset at 1 per μm may be either's."]}, "run_times": {"this_property": ["HSE06 single point with band energies, 2 runs (18 atoms, 3×3×3 k-mesh, spin-polarised): 3.6 min (bands at 5 k-points) and 4.2 min (bands at 6 k-points) on 16 vCPUs (AMD EPYC).", "PBEsol+U single point, 2 runs (18 atoms, 2×2×2 k-mesh, spin-polarised): 13 to 14 s each on 4 vCPUs (AMD EPYC).", "PBEsol+U search for the lowest filling of the orbitals (18 atoms, 2×2×2 k-mesh, spin-polarised, light settings): 12 s on 4 vCPUs (AMD EPYC).", "r²SCAN single point with independent-particle optics, 2 runs (18 atoms, 5×5×5 k-mesh, spin-polarised): 40 s (1 k-point for the optics, 49 empty bands) and 12 min (87 empty bands, k·p interpolation between the k-points) on 16 vCPUs (AMD EPYC).", "Together these used 5.4 vCPU-hours."]}}